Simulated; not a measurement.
{"material": "amorphous SiO₂/largely crystalline HfO₂ with an oxide layer of 75% Th and 25% Mo", "family": "dipole layers between amorphous silica and largely crystalline hafnia", "design": {"dopant": "Mo", "codopant": "Th", "share": 75}, "added_cations_1e14_per_cm2": {"Mo": 1.81, "Th": 5.44}, "method": "Learned potentials made this structure. NEP89 quenched the two films, and PET-MAD relaxed them, and then, with every mass set to 25 u, melted the middle of the stack at 5000 K, held it at 3200 K for 4.5 ps, cooled it to 1400 K in 9 ps and then to 100 K, and relaxed it. r²SCAN at 500 eV (PAW, Γ point, dipole correction) then relaxed it for up to 12 steps, towards 0.12 eV/Å. Atoms tagged 0 stayed where the potentials put them, and those tagged 2 moved as one body. The undoped stacks' and crystalline oxides' values were calculated beforehand in the DFT code, with the same PAW files. A threshold shift is the vacuum step of a blank, which is the same stack with a layer of HfO₂, less this stack's.", "check_against_measurements": "This method missed its check: for six elements, differences between mean shifts were 0.32 V off, where 0.25 was allowed and predicting no change gives 0.44. That supports a large change's direction, and not its size. The other quantities are unchecked. No measured shift was compared for Mo. No measured shift was compared for Th.", "limits": "There is no silicon channel, gate metal or fixed charge, and the layer was put at the interface by hand. The potentials have no explicit long-range electrostatics. PET-MAD's energies favour large dipoles more than r²SCAN's do, so it probably exaggerates differences between layers. The slab's free faces can set its gap. The melt's height is fixed by an assumed volume for each oxide, which the added thickness mostly repeats.", "note": "This is one small glass. Its step scatters from glass to glass by 0.6 to 1.2 V, depending on the layer, so only the mean of many is a prediction. A state's shares are as the DFT code divides it among the atoms, and another division would give other shares.", "zero_of_the_shifts": "The blank only adds HfO₂ to HfO₂, which should shift nothing, yet its vacuum step lies 0.26 ± 0.05 V from that of the stack with no layer, for an unknown cause. So the zero of these shifts is unsure by about that much, and those from the blank were mostly more negative than the measured ones.", "threshold_shift_of_all_cells_V": {"mean": -0.302, "standard_error": 0.068, "cells": 125, "mean_from_the_stack_with_no_layer": -0.033}, "r2SCAN": {"vacuum_step_hafnia_less_silica_eV": -0.758, "slab_gap_eV": 1.799, "highest_filled_state_shares": {"O": 0.96, "Si": 0.0, "Hf": 0.04, "Th": 0.0, "Mo": 0.0}, "lowest_empty_state_shares": {"O": 0.37, "Si": 0.0, "Hf": 0.03, "Th": 0.02, "Mo": 0.58}, "threshold_shift_V": -1.1, "largest_force_left_eV_per_angstrom": 0.074, "dopants": {"Mo": {"effective_coordination_number": 4.36, "oxygen_bond_angstrom": 1.825, "share_of_its_oxygens_on_Si": 0.3, "share_of_its_oxygens_on_Hf": 0.4}, "Th": {"effective_coordination_number": 5.86, "oxygen_bond_angstrom": 2.351, "share_of_its_oxygens_on_Si": 0.4, "share_of_its_oxygens_on_Hf": 0.5}}, "Si_O_Si_bridges": 42, "oxygens_on_one_Si": 12, "O_O_bonds": 0}, "structure_from_the_learned_potentials": {"cell_angstrom": [10.5, 10.5, 30.0], "elements": "O O Si O Si O O O O O Si Si O O O O O O O Si O O Si O O O O O Si O O O O Si O Si O Si O O Si O O O Si O O O Si O Si Si Si Si Si O O O O O O O O O Si Si Si Si O Si O Si Hf O O O Hf Hf O O O O O O Hf Hf O O O O O O O O O O O O O O O Hf Hf O O Hf Hf O O Hf Hf O O O Hf O O Hf Hf Hf O Hf O O O O O Hf O O Hf Hf O Hf O O O O Hf Hf O O Hf Hf O O Th O O O O O O O O Th O O O O Th Mo O Mo Th Th O O O Th", "tags": "00010011011110000011101100110101000001010110010010111111110011111000000011221221212122212111122122222211211112222122112211212112221121111212111211111111111111111111111111", "positions_angstrom": [[3.497, 2.172, 6.286], [4.709, 10.22, 8.613], [0.591, 2.062, 8.648], [7.417, 2.553, 9.32], [2.102, 1.363, 6.297], [1.678, 7.81, 5.189], [0.892, 2.207, 10.232], [0.069, 4.023, 11.88], [9.574, 1.588, 8.305], [4.634, 2.644, 13.052], [6.877, 3.996, 9.76], [9.521, 5.1, 11.288], [5.538, 4.037, 10.728], [1.025, 2.388, 5.631], [9.637, 4.157, 6.379], [4.038, 8.484, 5.841], [7.383, 0.137, 8.256], [5.687, 0.768, 6.446], [4.824, 7.726, 10.721], [4.108, 4.662, 11.223], [10.312, 5.979, 10.172], [10.448, 8.305, 8.922], [4.537, 0.979, 9.698], [8.139, 4.574, 10.616], [1.365, 6.654, 7.569], [8.922, 6.267, 8.0], [8.207, 7.51, 10.248], [2.325, 7.876, 9.867], [2.509, 8.99, 5.947], [8.459, 8.939, 12.383], [2.26, 10.498, 5.421], [3.265, 0.629, 10.638], [4.19, 7.248, 8.217], [8.236, 1.189, 9.124], [9.948, 6.637, 5.654], [6.011, 10.142, 7.588], [7.526, 5.428, 5.96], [3.747, 7.108, 9.709], [5.747, 3.474, 6.361], [7.196, 2.651, 12.728], [4.978, 2.168, 6.901], [8.989, 6.189, 12.409], [9.048, 0.727, 13.176], [4.911, 2.234, 8.544], [9.001, 5.64, 6.508], [6.599, 7.196, 12.564], [5.216, 6.1, 6.321], [1.629, 1.094, 7.845], [9.301, 10.289, 11.874], [0.963, 3.523, 8.008], [4.968, 7.311, 12.272], [9.458, 7.054, 9.286], [5.825, 1.722, 12.43], [1.326, 2.998, 11.576], [8.096, 7.454, 11.881], [3.568, 5.55, 9.993], [4.453, 5.732, 12.477], [1.581, 2.001, 12.84], [6.573, 4.87, 8.414], [2.074, 9.091, 7.499], [9.303, 2.974, 14.562], [5.678, 1.245, 10.875], [0.359, 9.978, 11.695], [2.761, 3.81, 11.545], [1.14, 8.641, 15.792], [6.244, 4.941, 6.807], [4.938, 7.596, 6.849], [1.471, 7.997, 8.495], [6.199, 8.6, 7.121], [1.042, 6.544, 5.97], [1.518, 5.007, 5.686], [0.704, 3.779, 6.406], [9.73, 9.286, 20.633], [8.039, 5.097, 16.425], [6.401, 6.58, 22.996], [9.901, 4.056, 22.806], [6.316, 6.283, 20.314], [8.151, 5.464, 23.288], [8.147, 9.343, 24.742], [6.662, 0.316, 18.758], [6.401, 4.055, 22.804], [8.076, 5.662, 21.256], [2.901, 6.579, 22.998], [9.867, 0.426, 19.265], [4.65, 5.465, 23.288], [1.149, 0.217, 23.274], [8.154, 6.904, 24.808], [9.386, 3.514, 19.852], [9.9, 1.336, 22.988], [6.55, 3.104, 18.162], [9.174, 2.272, 17.266], [3.925, 2.675, 19.75], [5.515, 8.087, 19.95], [4.648, 9.344, 24.746], [4.651, 6.904, 24.811], [1.171, 5.329, 21.05], [6.398, 9.307, 22.793], [4.649, 4.09, 24.757], [9.901, 6.582, 22.986], [4.648, 1.648, 24.803], [9.901, 9.31, 22.791], [6.401, 8.054, 24.379], [2.957, 0.87, 20.181], [4.664, 0.216, 21.141], [2.901, 9.305, 22.792], [8.377, 3.894, 18.044], [9.807, 5.716, 20.26], [2.607, 4.469, 18.535], [4.614, 5.332, 21.075], [1.15, 5.464, 23.287], [9.901, 8.052, 24.373], [1.151, 4.091, 24.759], [1.15, 1.648, 24.805], [1.826, 4.615, 15.891], [2.901, 8.053, 24.379], [2.9, 1.331, 22.987], [3.301, 0.606, 14.531], [4.639, 3.887, 17.998], [9.901, 2.798, 24.386], [6.4, 2.797, 24.385], [1.261, 8.953, 14.227], [0.078, 0.882, 17.362], [8.149, 4.09, 24.761], [10.311, 7.602, 19.744], [2.899, 4.055, 22.803], [7.938, 8.466, 20.5], [5.315, 7.176, 15.533], [4.649, 0.215, 23.272], [1.146, 6.903, 24.808], [6.4, 1.332, 22.99], [6.402, 1.22, 17.029], [2.82, 4.172, 20.697], [8.15, 1.648, 24.807], [10.115, 1.857, 20.77], [1.507, 2.556, 20.742], [8.323, 0.426, 21.202], [1.017, 0.123, 21.143], [1.149, 9.343, 24.745], [3.155, 0.405, 16.893], [8.15, 0.218, 23.273], [7.912, 7.317, 15.021], [7.007, 8.362, 17.316], [6.473, 9.903, 20.499], [2.9, 2.797, 24.382], [8.095, 5.861, 18.895], [3.82, 10.118, 18.706], [4.784, 8.102, 17.738], [8.645, 0.478, 10.546], [1.802, 0.939, 18.437], [2.83, 6.801, 17.695], [6.748, 2.722, 15.382], [5.187, 10.136, 16.369], [4.671, 4.497, 16.067], [7.762, 0.438, 15.622], [2.556, 9.023, 16.499], [3.023, 2.737, 14.608], [10.474, 5.316, 18.14], [10.415, 9.501, 16.562], [1.545, 1.581, 16.095], [6.173, 0.439, 13.372], [6.432, 9.07, 14.675], [8.039, 1.907, 14.268], [4.401, 2.055, 16.913], [1.616, 5.592, 17.309], [8.825, 7.285, 17.084], [2.362, 10.134, 12.622], [4.36, 8.479, 13.166], [0.682, 7.103, 16.25], [5.43, 5.706, 18.56], [6.413, 5.364, 14.978]]}, "structure_after_r2SCAN": {"cell_angstrom": [10.5, 10.5, 30.0], "elements": "O O Si O Si O O O O O Si Si O O O O O O O Si O O Si O O O O O Si O O O O Si O Si O Si O O Si O O O Si O O O Si O Si Si Si Si Si O O O O O O O O O Si Si Si Si O Si O Si Hf O O O Hf Hf O O O O O O Hf Hf O O O O O O O O O O O O O O O Hf Hf O O Hf Hf O O Hf Hf O O O Hf O O Hf Hf Hf O Hf O O O O O Hf O O Hf Hf O Hf O O O O Hf Hf O O Hf Hf O O Th O O O O O O O O Th O O O O Th Mo O Mo Th Th O O O Th", "tags": "00010011011110000011101100110101000001010110010010111111110011111000000011221221212122212111122122222211211112222122112211212112221121111212111211111111111111111111111111", "positions_angstrom": [[3.497, 2.172, 6.286], [4.709, 10.22, 8.613], [0.591, 2.062, 8.648], [7.429, 2.559, 9.302], [2.102, 1.363, 6.297], [1.678, 7.81, 5.189], [0.906, 2.222, 10.215], [0.128, 4.039, 11.856], [9.574, 1.588, 8.305], [4.825, 2.761, 12.909], [6.927, 4.009, 9.743], [9.587, 5.098, 11.245], [5.599, 4.057, 10.71], [1.025, 2.388, 5.631], [9.637, 4.157, 6.379], [4.038, 8.484, 5.841], [7.383, 0.137, 8.256], [5.687, 0.768, 6.446], [4.866, 7.673, 10.652], [4.163, 4.636, 11.232], [10.37, 5.982, 10.134], [10.448, 8.305, 8.922], [4.555, 0.999, 9.657], [8.202, 4.591, 10.566], [1.365, 6.654, 7.569], [8.922, 6.267, 8.0], [8.233, 7.498, 10.224], [2.333, 7.84, 9.861], [2.509, 8.99, 5.947], [8.532, 8.936, 12.338], [2.26, 10.498, 5.421], [3.259, 0.747, 10.561], [4.19, 7.248, 8.217], [8.236, 1.189, 9.124], [9.948, 6.637, 5.654], [6.011, 10.142, 7.588], [7.526, 5.428, 5.96], [3.743, 7.055, 9.694], [5.747, 3.474, 6.361], [7.369, 2.641, 12.499], [4.978, 2.168, 6.901], [9.053, 6.176, 12.372], [9.236, 0.718, 13.098], [4.911, 2.234, 8.544], [9.001, 5.64, 6.508], [6.655, 7.173, 12.471], [5.216, 6.1, 6.321], [1.629, 1.094, 7.845], [9.396, 10.273, 11.794], [0.963, 3.523, 8.008], [5.019, 7.321, 12.21], [9.483, 7.046, 9.272], [5.956, 1.756, 12.309], [1.356, 2.995, 11.555], [8.171, 7.444, 11.849], [3.579, 5.499, 9.995], [4.512, 5.744, 12.456], [1.608, 1.966, 12.771], [6.573, 4.87, 8.414], [2.074, 9.091, 7.499], [9.399, 3.091, 14.305], [5.726, 1.206, 10.799], [0.42, 9.936, 11.493], [2.801, 3.815, 11.614], [1.234, 8.609, 15.533], [6.244, 4.941, 6.807], [4.938, 7.596, 6.849], [1.471, 7.997, 8.495], [6.199, 8.6, 7.121], [1.042, 6.544, 5.97], [1.518, 5.007, 5.686], [0.704, 3.779, 6.406], [9.913, 9.284, 20.266], [8.174, 5.109, 16.154], [6.57, 6.618, 22.634], [10.07, 4.094, 22.444], [6.473, 6.272, 19.978], [8.319, 5.502, 22.926], [8.315, 9.381, 24.38], [6.798, 0.34, 18.479], [6.57, 4.093, 22.443], [8.236, 5.684, 20.916], [3.069, 6.617, 22.636], [10.011, 0.421, 18.917], [4.819, 5.503, 22.926], [1.318, 0.255, 22.912], [8.322, 6.942, 24.446], [9.535, 3.538, 19.54], [10.068, 1.374, 22.626], [6.678, 3.102, 17.873], [9.36, 2.322, 16.962], [4.068, 2.68, 19.42], [5.685, 8.079, 19.646], [4.817, 9.382, 24.384], [4.819, 6.942, 24.45], [1.343, 5.358, 20.705], [6.566, 9.345, 22.431], [4.817, 4.128, 24.396], [10.069, 6.62, 22.624], [4.817, 1.686, 24.441], [10.069, 9.348, 22.429], [6.57, 8.092, 24.017], [3.091, 0.859, 19.846], [4.825, 0.24, 20.79], [3.069, 9.343, 22.43], [8.498, 3.893, 17.738], [9.972, 5.695, 19.95], [2.733, 4.447, 18.188], [4.767, 5.342, 20.721], [1.318, 5.502, 22.925], [10.069, 8.09, 24.012], [1.32, 4.129, 24.397], [1.318, 1.686, 24.443], [1.945, 4.673, 15.521], [3.069, 8.091, 24.017], [3.068, 1.369, 22.625], [3.436, 0.643, 14.315], [4.778, 3.885, 17.706], [10.069, 2.836, 24.024], [6.568, 2.835, 24.023], [1.308, 8.875, 13.966], [0.202, 0.881, 17.035], [8.318, 4.128, 24.399], [10.453, 7.59, 19.373], [3.067, 4.093, 22.441], [8.124, 8.489, 20.147], [5.44, 7.161, 15.282], [4.817, 0.253, 22.911], [1.314, 6.941, 24.447], [6.568, 1.37, 22.628], [6.502, 1.221, 16.77], [2.96, 4.163, 20.363], [8.318, 1.686, 24.445], [10.254, 1.861, 20.42], [1.642, 2.572, 20.414], [8.495, 0.45, 20.852], [1.183, 0.134, 20.786], [1.317, 9.381, 24.383], [3.272, 0.395, 16.569], [8.318, 0.256, 22.911], [8.075, 7.335, 14.765], [7.128, 8.39, 17.004], [6.633, 9.9, 20.197], [3.069, 2.835, 24.021], [8.236, 5.862, 18.587], [3.925, 10.082, 18.396], [4.885, 8.1, 17.468], [8.633, 0.473, 10.534], [1.93, 0.937, 18.116], [2.922, 6.796, 17.408], [6.881, 2.738, 15.172], [5.298, 10.13, 16.105], [4.748, 4.441, 15.755], [7.903, 0.453, 15.443], [2.657, 9.003, 16.202], [3.142, 2.812, 14.432], [10.62, 5.286, 17.833], [10.52, 9.472, 16.289], [1.656, 1.602, 15.803], [6.32, 0.507, 13.261], [6.626, 9.087, 14.497], [8.18, 1.956, 14.08], [4.503, 2.051, 16.644], [1.738, 5.577, 16.996], [8.953, 7.288, 16.834], [2.428, 10.156, 12.492], [4.456, 8.535, 13.051], [0.777, 7.075, 15.974], [5.563, 5.725, 18.206], [6.532, 5.363, 14.723]]}, "run_times": ["melt and quench of 2 cells with the learned potential PET-MAD, 64 runs (170 atoms): 2,316 to 6,025 s each on 4 vCPUs (AMD EPYC, Intel Xeon).", "r²SCAN relaxation, 127 runs (170 atoms): 137 to 1,621 s each on 16 vCPUs (AMD EPYC, Intel Xeon).", "HSE06 single point, 4 runs (170 atoms): 528 to 2,302 s each on 16 vCPUs (AMD EPYC, Intel Xeon)."]}